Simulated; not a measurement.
{"formula": "Fe2Pt3Cu", "space_group": "P4/mmm", "property": "magnetocrystalline anisotropy and orbital moments", "method": {"name": "r²SCAN with spin–orbit coupling, in the projected form, by second variation, summed by tetrahedra", "program": "dft", "known_error": "On 20 ferromagnetic metals in our tests, given their measured structures and orders, it had the measured easy direction for 16 and the anisotropy constant within a factor of two for 10, but another order can reverse its sign. r²SCAN has no unique form for spins that can tilt. On 60 random magnets with small cells, in the DFT code but with smearing, older PAW data and coarser k-meshes, the spin–orbit part in its multicollinear form, which we trust less, differed from the projected form's by a median of 21%, and had the other sign for 6. In the projected form, second variation came within 10% of self-consistent runs for 56 of the 58 of those that had both."}, "notes": ["The anisotropy field is 2K/M, the magnetic hardness is √(K/μ₀M²), and the bound on the energy product is for a coercivity as large as that field.", "With so heavy an element, second variation can be a third off a self-consistent result.", "The anisotropy is for 0 K, and includes the dipolar energy. We haven't tested the orbital moments against measurements.", "An element's sites are numbered as they come in the structure.", "The remaining notes are on the crystal's structure and ground state.", "r²SCAN puts the magnetic metals Cr, Fe and Co too low in energy beside many of their compounds, so one that has been made can seem unstable, most of all where that element is among its competing phases.", "r²SCAN can give a metal moments that are too large, or that the real one lacks, and can choose the wrong order."], "values": {"anisotropy_constant_MJ_per_m3": 6.63, "anisotropy_energy_meV_per_magnetic_atom": 1.7, "easy_axis": "c", "direction_is_clear_of_the_k_point_error": true, "anisotropy_field_T": 16, "magnetic_hardness_parameter": 2.74, "bound_on_the_energy_product_kJ_per_m3": 221, "spin_magnetisation_T": 1.05, "orbital_moments_μB": {"spins along c": {"Fe": 0.067, "Pt1": 0.081, "Pt2": 0.05, "Cu": 0.001}, "spins along a": {"Fe": 0.06, "Pt1": 0.085, "Pt2": 0.073, "Cu": -0.013}}}, "structure": {"cell": {"a": 2.749, "c": 10.928}, "sites": [["Fe", "2g", 0, 0, 0.1696], ["Pt", "1c", 0.5, 0.5, 0], ["Pt", "2h", 0.5, 0.5, 0.3343], ["Cu", "1b", 0, 0, 0.5]], "relaxed_in": "r²SCAN", "starting_structure": "a calculated one from the Alexandria database"}, "ground_state": {"method": "r²SCAN", "program": "dft", "energy_above_hull_meV_per_atom": 30, "magnetic_order": "ferromagnetic"}, "notes_on_the_results": {"notes": ["Spin–orbit coupling is added to the collinear state by second variation. In r²SCAN the spin moments within atomic spheres are Fe 3.34, Pt1 0.43, Pt2 0.30, Cu 0.04 μB. The magnetic atoms are taken to be those of Fe.", "The easy axis is c. Spins at right angles to it, along a, cost 1.71 meV per magnetic atom more, so K = 6.63 MJ/m³, to within about 0.11 from the k-points and how they are summed.", "In meV per magnetic atom, the energy along a less that along c is made of +1.77 from spin–orbit coupling in second variation with smearing, +0.02 from removing the smearing and −0.08 from the dipolar fields between the atoms (without a sample's shape). Half the change in each element's spin–orbit energy is Fe −0.46, Pt +1.96, Cu +0.05. That splits what two elements cause together equally between them, and would add up to the first part if second order were exact.", "Orbital moments are means over a site's atoms, projected on orthogonalised (Löwdin) atomic orbitals, in second variation, and positive where parallel to the atom's spin.", "The dipolar part is summed over the spin density of the run without spin–orbit coupling. It leaves out each atom's field on itself, taking an atom to be all the points that lie nearest to it.", "In its projected form, r²SCAN sees the spin density only along the direction that is being tested, so a tilt of the spins away from that direction has no exchange field.", "The finest k-mesh has 17,496 points. The directions' energies are summed on it by tetrahedra, which have no smearing but converge more slowly with the k-mesh. The density, the spin and orbital moments and the elements' shares have a Gaussian smearing of 0.1 eV. The PAW data and the cutoff, of 627 eV, are the defaults of the DFT code."]}, "run_times": {"this_property": ["r²SCAN single point (6 atoms, 648 k-points, spin-polarised): 24 s on 4 vCPUs (Intel Xeon).", "NumPy and SciPy, dipolar sum over the spin density: 3 s on 4 vCPUs (Intel Xeon).", "r²SCAN single point with force-theorem magnetic anisotropy, continued from the converged state, 2 runs (6 atoms, 648 k-points, spin-polarised): 3.5 min (5,184-point k-mesh for the non-self-consistent bands) and 7.2 min (17,496-point k-mesh for the non-self-consistent bands) on 4 vCPUs (Intel Xeon).", "Together these used 45 vCPU-minutes."]}}